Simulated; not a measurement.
{"formula": "CsU(PO4)2", "space_group": "C2/m", "property": "refractive index and optical absorption", "method": {"name": "r²SCAN+U by independent particles, moved to HSE06's gap, without excitons, local fields, phonons or spin–orbit coupling", "program": "dft", "known_error": "We have no test on magnets, and in our tests on 54 other crystals with direct gaps over 1.2 eV, it missed the refractive index measured below the gap by 3% on average."}, "notes": ["In a magnet one shift for all transitions is crude, and those within an ion's own shell, which colour many such crystals, are missing. With uranium, spin–orbit coupling could lower the edge by anything from almost nothing to about 1.2 eV, and no value from this spectrum is corrected for that. If p, d or f levels of uranium form a band edge, spin–orbit coupling mixes them, which can brighten a weak or forbidden transition, though not one that parity forbids, and can shrink the spread between polarisations. r²SCAN+U misplaces the f levels of uranium, so the transitions from or to them are unreliable.", "Spin–orbit coupling, which is left out, splits a partly filled f shell, and may change the gap and this spectrum markedly.", "The onsets share the error of HSE06's gap. We have no test on such magnets, and in our tests on four magnetic dioxides of actinides HSE06 missed the measured gap by 0.3 eV on average.", "Coordinates of k are in the reciprocal axes of the conventional cell.", "The remaining notes are on the crystal's structure and ground state.", "The ground state's moments on uranium are the spins alone, without the orbital moments that spin–orbit coupling brings. The real moments on uranium, and their order, may be quite different, or they may vanish.", "In our tests on UO₂, CeO₂ and CeF₃, the gap in r²SCAN+U was about 1 to 3 eV too narrow (against the measured gaps in Chen and Kaltsoyannis, J. Phys. Chem. C 126, 11426, 2022; Lukens et al., Chemical Science, 2023; and Itoh et al., Journal of Luminescence, 2009).", "With spin–orbit coupling a gap in r²SCAN+U is usually too narrow, so it needn't be nearer the real one than the gap without.", "r²SCAN+U can choose the wrong magnetic order, or give one to a crystal that really has none."], "caution": "The crystal's structure or ground state is in some doubt; see the notes after the results.", "values": {"refractive_index_at_long_wavelengths": 1.67, "electronic_permittivity": 2.78, "refractive_index_at_589_nm": 1.7, "refractive_index_at_589_nm_by_polarisation": {"at 26° from a": 1.69, "along b": 1.7, "at 23° from c": 1.71}, "birefringence_at_long_wavelengths": 0.017, "birefringence_at_589_nm": 0.02, "abbe_number": 28, "onset_of_direct_absorption_at_1_per_μm_eV": 4.44, "onset_above_band_gap_eV": 0.39, "onset_of_direct_absorption_at_10_per_μm_eV": 4.56, "direct_absorption_at_589_nm_per_μm": 0, "efficiency_of_an_ideal_solar_cell_0.5_μm_thick_by_direct_absorption_percent": 0.0}, "structure": {"cell": {"a": 9.048, "b": 5.509, "c": 8.952, "beta": 93.5}, "sites": [["Cs", "2a", 0, 0, 0], ["U", "2c", 0, 0, 0.5], ["P", "4i", 0.3596, 0, 0.703], ["O", "4i", 0.2245, 0, 0.5851], ["O", "4i", 0.319, 0, 0.8605], ["O", "8j", 0.0464, 0.2735, 0.337]], "relaxed_in": "r²SCAN+U (U = 1 eV on uranium)", "starting_structure": "a calculated one from the Open Quantum Materials Database"}, "ground_state": {"method": "r²SCAN+U", "program": "dft", "energy_above_hull_meV_per_atom": 0, "magnetic_order": "ferromagnetic", "kind_of_order_is_decided_in_this_method": false}, "notes_on_the_results": {"notes": ["Every transition is moved up by 1.41 eV, which makes the least direct gap 4.07 eV, as in HSE06. That is also its band gap, to within 0.02 eV.", "The transition across r²SCAN+U's least direct gap, at the zone-boundary point k = (0.5, 0.5, −0.5), is forbidden or nearly so: its Kane energy 2|p|²/m is under 0.01 eV. No transition at that point up to 3.0 eV higher has a mean Kane energy of 1 eV.", "Direct absorption that is under 1 per μm, but can still matter in a thick piece, begins at the least direct gap of 4.07 eV.", "Some polarisation reaches 1 per μm at 4.39 eV, and at 4.50 eV all of them do, a spread of 0.11 eV. The first polarisation lies along b and the last at 30° from c, 90° apart.", "Up to 11 eV, the mean ε₂, smoothed by 0.1 eV, has peaks of 2.4 at 4.8 eV, 1.6 at 5.7 eV, 1.2 at 6.8 eV and 0.90 at 8.8 eV.", "The remaining notes are on the crystal's structure and ground state.", "The crystal's relaxation moved far from the starting structure.", "The magnetic order is undecided, since the lowest states are too close to rank with confidence.", "The gap depends on the order: in r²SCAN+U and on the same k-points, another state, with opposed spins and no net moment, has a gap that is 0.07 eV wider."]}, "run_times": {"this_property": ["HSE06 single point with band energies, 2 runs (12 atoms, 36 k-points, bands at 4 k-points, spin-polarised): 2.2 to 2.4 min each on 16 vCPUs (AMD EPYC).", "PBEsol+U single point, 2 runs (12 atoms, 16 k-points, spin-polarised): 7 to 8 s each on 4 vCPUs (AMD EPYC).", "PBEsol+U search for the lowest filling of the orbitals (12 atoms, 16 k-points, spin-polarised, light settings): 50 s on 4 vCPUs (AMD EPYC).", "r²SCAN+U single point with independent-particle optics, 2 runs (12 atoms, 192 k-points, spin-polarised): 33 s (1 k-point for the optics, 34 empty bands) and 4.5 min (57 empty bands, k·p interpolation between the k-points) on 16 vCPUs (AMD EPYC).", "Together these used 2.7 vCPU-hours."]}}